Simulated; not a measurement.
{"formula": "Na3NdEr2S6", "space_group": "C2/m", "property": "Bader charges", "method": {"name": "r²SCAN, with Bader's analysis of the density", "program": "our DFT code", "known_error": "In our tests on ten compounds of lanthanides with 4f in the core, our DFT code's charge on the lanthanide was 0.03 to 0.08 e higher than VASP's, and no other element's differed by more."}, "notes": ["A Bader charge is not an oxidation state: in a salt it's usually smaller, and in an alloy it also counts how the atoms share the space.", "Our own script averages the atoms' charges, and gives any maximum of the density on a bond between two like atoms of a non-metal or metalloid to those atoms.", "The remaining notes are on the crystal's structure and ground state.", "Nd and Er are calculated as trivalent, with their 4f electrons held in the core, so those moments and levels are left out. Their PAW files are pslibrary's, regenerated with an added f projector that was set by agreement with VASP.", "The gap in r²SCAN is usually too narrow, but the 4f levels that are left out, above all Pr's and Tb's, can really lie inside a wide gap, and make the real one narrower still."], "values": {"mean_charges_e": {"Na": 0.87, "Nd": 1.95, "Er": 1.98, "S": -1.42}, "mean_basin_volumes_Å3": {"Na": 9.4, "Nd": 18.6, "Er": 14.8, "S": 33.1}}, "structure": {"cell": {"a": 6.921, "b": 11.991, "c": 7.017, "beta": 109.23}, "sites": [["Na", "2a", 0, 0, 0], ["Na", "4g", 0, 0.334, 0], ["Nd", "2d", 0, 0.5, 0.5], ["Er", "4h", 0, 0.1669, 0.5], ["S", "4i", 0.2321, 0, 0.7298], ["S", "8j", 0.2487, 0.3278, 0.7287]], "relaxed_in": "r²SCAN", "starting_structure": "a calculated one from the Alexandria database"}, "ground_state": {"method": "r²SCAN", "program": "our DFT code", "energy_above_hull_meV_per_atom": 6, "magnetic_order_without_4f_moments": "none"}, "run_times": {"this_property": ["Our DFT code, r²SCAN single point with Bader charges (12 atoms, 160 k-points): 32 s on 4 vCPUs (Intel Xeon)."]}}